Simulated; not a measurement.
{"formula": "ScTaRh2Bi2", "space_group": "Pmn2_1", "property": "refractive index and optical absorption", "method": {"name": "r²SCAN by independent particles, moved to HSE06's gap, without excitons, local fields, phonons or spin–orbit coupling", "program": "dft", "known_error": "In our tests on 54 crystals with direct gaps over 1.2 eV, it missed the refractive index measured below the gap by 3% on average, while Abbe numbers were about a quarter too high, and absorption near the edge was often only half the measured."}, "notes": ["If p, d or f levels of Bi form a band edge, spin–orbit coupling mixes them, which can brighten a weak or forbidden transition, though not one that parity forbids, and can shrink the spread between polarisations.", "The onsets share the error of HSE06's gap. In our tests on 13 compounds of Ru, Rh or Os without moments, to which it gave under 2.3 eV, HSE06's gap was always wider than the measured one, by 0.35 eV on average.", "The remaining notes are on the crystal's structure and ground state.", "With spin–orbit coupling a gap in r²SCAN is usually too narrow, so it needn't be nearer the real one than the gap without."], "caution": "Some of these results are doubtful; see the notes after them.", "values": {"refractive_index_at_long_wavelengths": 4.2, "electronic_permittivity": 17.7, "refractive_index_at_589_nm": 5.4, "refractive_index_at_589_nm_by_polarisation": {"along a": 5.41, "along b": 5.44, "along c": 5.35}, "birefringence_at_long_wavelengths": 0.003, "birefringence_at_589_nm": 0.086, "abbe_number": null, "onset_of_direct_absorption_at_1_per_μm_eV": 1.25, "onset_above_band_gap_eV": 0.19, "onset_of_direct_absorption_at_10_per_μm_eV": 1.75, "direct_absorption_at_589_nm_per_μm": 19, "efficiency_of_an_ideal_solar_cell_0.5_μm_thick_by_direct_absorption_percent": 27.0}, "structure": {"cell": {"a": 4.478, "b": 8.965, "c": 6.335}, "sites": [["Sc", "2a", 0, 0.1235, 0], ["Ta", "2a", 0, 0.6227, 0.0236], ["Rh", "2a", 0, 0.3892, 0.2827], ["Rh", "2a", 0, 0.8582, 0.2442], ["Bi", "2a", 0, 0.1204, 0.4971], ["Bi", "2a", 0, 0.6322, 0.5308]], "relaxed_in": "r²SCAN", "starting_structure": "a calculated one from the Open Quantum Materials Database"}, "ground_state": {"method": "r²SCAN", "program": "dft", "energy_above_hull_meV_per_atom": 3, "magnetic_order": "none"}, "notes_on_the_results": {"notes": ["Every transition is moved up by 0.24 eV, which makes the least direct gap 1.16 eV, as in HSE06. The band gap in HSE06 is 1.06 eV, and without phonons nothing is absorbed between the two.", "The transition across r²SCAN's least direct gap, at Γ, is forbidden or nearly so: its Kane energy 2|p|²/m is under 0.01 eV. The first transition at that point whose mean Kane energy is 1 eV or more lies 0.26 eV higher.", "Some polarisation reaches 1 per μm at 1.19 eV, and at 1.43 eV all of them do, a spread of 0.23 eV. By axis, it is first reached at 1.19 eV along a, 1.43 eV along b and 1.29 eV along c.", "Up to 8 eV, the mean ε₂, smoothed by 0.1 eV, has a peak of 30 at 2.8 eV.", "Light of 589 nm lies above the direct gap, so the index there is the real part of a complex one, which we haven't tested and which can change fast with the wavelength. The mean index rises by 0.3174 from 656 to 486 nm, for an Abbe number of 13.9, which doesn't count, since the crystal absorbs at or near those wavelengths.", "Sunlight (AM1.5G) offers 45.1 mA/cm² above the band gap of 1.06 eV, of which a film 500 nm thick on a mirror, with no reflection at its front, absorbs 38.2 by direct transitions. With only the radiative loss of a perfect absorber with that gap, a film's efficiency would be 27.0%.", "Spin–orbit coupling, which is left out, narrows the band gap by 0.09 eV, but hardly changes the least direct one.", "The remaining notes are on the crystal's structure and ground state.", "Spin–orbit coupling narrows the gap in r²SCAN little, if at all. In our tests on such compounds of Pb, Bi or Po, that gap was typically 20 to 30% narrower than HSE06's, which may itself be too wide."]}, "run_times": {"this_property": ["HSE06 single point with band energies (12 atoms, 72 k-points, bands at 4 k-points): 44 s on 16 vCPUs (AMD EPYC).", "r²SCAN single point with independent-particle optics (12 atoms, 120 k-points, 30-point k-mesh for the optics, 177 bands, k·p interpolation between the k-points): 1.9 min on 4 vCPUs (AMD EPYC).", "r²SCAN single point with independent-particle optics (12 atoms, 120 k-points, 1 k-point for the optics, 58 empty bands): 67 s on 4 vCPUs (AMD EPYC).", "Together these used 24 vCPU-minutes."]}}